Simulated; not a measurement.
{"series": "dissociative adsorption, as the site changes (reaction: Ge₂H₆(g) → Ge₂H₅* + H*; crystal: Si; face: (001)-2×1 with rebonded SB steps; cover of the other sites: H)", "what_changes": "the site", "about": "These values are gathered from the members' own records, and the series may have further members that aren't given here. A pair of members is compared in the methods that have both. The methods disagree on it if two put it in opposite orders, each by more than any stated margin, and it's otherwise too close to tell if one is within that margin. Signs are counted likewise. A percentage is null where the mean size is within the margin. Agreement between methods doesn't show that they're right.", "quantities": [{"quantity": "the barrier from the lowest earlier minimum on the surface to the saddle, in eV", "methods_and_checks": [{"for": ["at the two atoms of the upper terrace's last dimer (bare Si and bare Si)"], "about": "Plane-wave PAW DFT on slabs in the DFT code, with no zero-point terms. A learned potential proposed the structures, r²SCAN+rVV10 converged them, and any other method is a single point on those. This sort of step missed our check against measurements. Against 3 measured activation energies of hydrides' and HCl's sticking on Si(001) and Ge(001), with zero-point terms added and the lowest of our mechanisms for each, r²SCAN+rVV10 was off by 0.33 eV on average (98% of their mean size), and too low in each. On the same structures the error was 0.26 eV (77%) in HSE06-D3(BJ), 0.21 eV (62%) in rev-vdW-DF2, 0.19 eV (57%) in RPBE. An apparent activation energy of sticking is only a rough measure of the saddle's energy from the gas. RPBE has no dispersion term, so can put a state that dispersion binds, as it does a large adsorbed molecule, far too high. The methods' agreement is therefore also counted without it. A value “on a cluster” is a hybrid's on the slab, corrected to the named method on a cluster that is cut from it, and so isn't independent of that hybrid's."}, {"for": ["at two neighbouring rebonded atoms at a step's foot (bare Si and bare Si)"], "about": "Plane-wave PAW DFT on slabs in the DFT code, with no zero-point terms. A learned potential proposed the structures, r²SCAN+rVV10 converged them, and any other method is a single point on those. This sort of step missed our check against measurements. Against 3 measured activation energies of hydrides' and HCl's sticking on Si(001) and Ge(001), with zero-point terms added and the lowest of our mechanisms for each, r²SCAN+rVV10 was off by 0.33 eV on average (98% of their mean size), and too low in each. On the same structures the error was 0.26 eV (77%) in HSE06-D3(BJ), 0.21 eV (62%) in rev-vdW-DF2, 0.19 eV (57%) in RPBE. An apparent activation energy of sticking is only a rough measure of the saddle's energy from the gas. RPBE has no dispersion term, so can put a state that dispersion binds, as it does a large adsorbed molecule, far too high. The methods' agreement is therefore also counted without it."}], "members": [{"member": "at the two atoms of the upper terrace's last dimer (bare Si and bare Si)", "r²SCAN+rVV10": 0.16, "HSE06-D3(BJ)": 0.15, "rev-vdW-DF2": 0.18, "RPBE": 0.15, "ωB97M-V on a cluster": 0.25}, {"member": "at two neighbouring rebonded atoms at a step's foot (bare Si and bare Si)", "note": "Its own record lists a doubt. Its saddle is very loose, or another motion's.", "r²SCAN+rVV10": 0.05, "HSE06-D3(BJ)": 0.08, "rev-vdW-DF2": 0.04, "RPBE": -0.08}], "agreement": {"margin": 0.03, "all methods but RPBE and ωB97M-V on a cluster": {"on_each_member's_sign": {"agree": 2, "disagree": 0}, "on_each_pair's_order": {"agree": 1, "disagree": 0}}, "all methods": {"on_each_member's_sign": {"agree": 1, "disagree": 1}, "on_each_pair's_order": {"agree": 1, "disagree": 0}}, "HSE06-D3(BJ) against r²SCAN+rVV10": {"on_each_member's_sign": {"agree": 2, "disagree": 0}, "on_each_pair's_order": {"agree": 1, "disagree": 0}, "mean_difference": 0.01, "mean_absolute_difference_as_percent_of_the_mean_size": 19.0, "mean_absolute_difference_in_changes_between_members_as_percent_of_their_mean_size": 36.4}, "rev-vdW-DF2 against r²SCAN+rVV10": {"on_each_member's_sign": {"agree": 2, "disagree": 0}, "on_each_pair's_order": {"agree": 1, "disagree": 0}, "mean_difference": 0.005, "mean_absolute_difference_as_percent_of_the_mean_size": 14.3, "mean_absolute_difference_in_changes_between_members_as_percent_of_their_mean_size": 27.3}, "RPBE against r²SCAN+rVV10": {"on_each_member's_sign": {"agree": 1, "disagree": 1}, "on_each_pair's_order": {"agree": 1, "disagree": 0}, "mean_difference": -0.07, "mean_absolute_difference_as_percent_of_the_mean_size": 66.7, "mean_absolute_difference_in_changes_between_members_as_percent_of_their_mean_size": 109.1}}}, {"quantity": "the largest rise on the whole way from the reactants to the products, any desorption included, in eV", "methods_and_checks": [{"for": ["at the two atoms of the upper terrace's last dimer (bare Si and bare Si)"], "about": "Plane-wave PAW DFT on slabs in the DFT code, with no zero-point terms. A learned potential proposed the structures, r²SCAN+rVV10 converged them, and any other method is a single point on those. This sort of step missed our check against measurements. Against 3 measured activation energies of hydrides' and HCl's sticking on Si(001) and Ge(001), with zero-point terms added and the lowest of our mechanisms for each, r²SCAN+rVV10 was off by 0.33 eV on average (98% of their mean size), and too low in each. On the same structures the error was 0.26 eV (77%) in HSE06-D3(BJ), 0.21 eV (62%) in rev-vdW-DF2, 0.19 eV (57%) in RPBE. An apparent activation energy of sticking is only a rough measure of the saddle's energy from the gas. RPBE has no dispersion term, so can put a state that dispersion binds, as it does a large adsorbed molecule, far too high. The methods' agreement is therefore also counted without it. A value “on a cluster” is a hybrid's on the slab, corrected to the named method on a cluster that is cut from it, and so isn't independent of that hybrid's."}, {"for": ["at two neighbouring rebonded atoms at a step's foot (bare Si and bare Si)"], "about": "Plane-wave PAW DFT on slabs in the DFT code, with no zero-point terms. A learned potential proposed the structures, r²SCAN+rVV10 converged them, and any other method is a single point on those. This sort of step missed our check against measurements. Against 3 measured activation energies of hydrides' and HCl's sticking on Si(001) and Ge(001), with zero-point terms added and the lowest of our mechanisms for each, r²SCAN+rVV10 was off by 0.33 eV on average (98% of their mean size), and too low in each. On the same structures the error was 0.26 eV (77%) in HSE06-D3(BJ), 0.21 eV (62%) in rev-vdW-DF2, 0.19 eV (57%) in RPBE. An apparent activation energy of sticking is only a rough measure of the saddle's energy from the gas. RPBE has no dispersion term, so can put a state that dispersion binds, as it does a large adsorbed molecule, far too high. The methods' agreement is therefore also counted without it."}], "members": [{"member": "at the two atoms of the upper terrace's last dimer (bare Si and bare Si)", "r²SCAN+rVV10": 0.16, "HSE06-D3(BJ)": 0.15, "rev-vdW-DF2": 0.18, "RPBE": 0.24, "ωB97M-V on a cluster": 0.25}, {"member": "at two neighbouring rebonded atoms at a step's foot (bare Si and bare Si)", "note": "Its own record lists a doubt. Its saddle is very loose, or another motion's.", "r²SCAN+rVV10": 0.05, "HSE06-D3(BJ)": 0.08, "rev-vdW-DF2": 0.04, "RPBE": 0.07}], "agreement": {"margin": 0.03, "all methods but RPBE and ωB97M-V on a cluster": {"on_each_member's_sign": {"agree": 2, "disagree": 0}, "on_each_pair's_order": {"agree": 1, "disagree": 0}}, "all methods": {"on_each_member's_sign": {"agree": 2, "disagree": 0}, "on_each_pair's_order": {"agree": 1, "disagree": 0}}, "HSE06-D3(BJ) against r²SCAN+rVV10": {"on_each_member's_sign": {"agree": 2, "disagree": 0}, "on_each_pair's_order": {"agree": 1, "disagree": 0}, "mean_difference": 0.01, "mean_absolute_difference_as_percent_of_the_mean_size": 19.0, "mean_absolute_difference_in_changes_between_members_as_percent_of_their_mean_size": 36.4}, "rev-vdW-DF2 against r²SCAN+rVV10": {"on_each_member's_sign": {"agree": 2, "disagree": 0}, "on_each_pair's_order": {"agree": 1, "disagree": 0}, "mean_difference": 0.005, "mean_absolute_difference_as_percent_of_the_mean_size": 14.3, "mean_absolute_difference_in_changes_between_members_as_percent_of_their_mean_size": 27.3}, "RPBE against r²SCAN+rVV10": {"on_each_member's_sign": {"agree": 2, "disagree": 0}, "on_each_pair's_order": {"agree": 1, "disagree": 0}, "mean_difference": 0.05, "mean_absolute_difference_as_percent_of_the_mean_size": 47.6, "mean_absolute_difference_in_changes_between_members_as_percent_of_their_mean_size": 54.5}}}, {"quantity": "the saddle's energy from the gas, in eV", "methods_and_checks": [{"for": ["at the two atoms of the upper terrace's last dimer (bare Si and bare Si)"], "about": "Plane-wave PAW DFT on slabs in the DFT code, with no zero-point terms. A learned potential proposed the structures, r²SCAN+rVV10 converged them, and any other method is a single point on those. This sort of step missed our check against measurements. Against 3 measured activation energies of hydrides' and HCl's sticking on Si(001) and Ge(001), with zero-point terms added and the lowest of our mechanisms for each, r²SCAN+rVV10 was off by 0.33 eV on average (98% of their mean size), and too low in each. On the same structures the error was 0.26 eV (77%) in HSE06-D3(BJ), 0.21 eV (62%) in rev-vdW-DF2, 0.19 eV (57%) in RPBE. An apparent activation energy of sticking is only a rough measure of the saddle's energy from the gas. RPBE has no dispersion term, so can put a state that dispersion binds, as it does a large adsorbed molecule, far too high. The methods' agreement is therefore also counted without it. A value “on a cluster” is a hybrid's on the slab, corrected to the named method on a cluster that is cut from it, and so isn't independent of that hybrid's."}, {"for": ["at two neighbouring rebonded atoms at a step's foot (bare Si and bare Si)"], "about": "Plane-wave PAW DFT on slabs in the DFT code, with no zero-point terms. A learned potential proposed the structures, r²SCAN+rVV10 converged them, and any other method is a single point on those. This sort of step missed our check against measurements. Against 3 measured activation energies of hydrides' and HCl's sticking on Si(001) and Ge(001), with zero-point terms added and the lowest of our mechanisms for each, r²SCAN+rVV10 was off by 0.33 eV on average (98% of their mean size), and too low in each. On the same structures the error was 0.26 eV (77%) in HSE06-D3(BJ), 0.21 eV (62%) in rev-vdW-DF2, 0.19 eV (57%) in RPBE. An apparent activation energy of sticking is only a rough measure of the saddle's energy from the gas. RPBE has no dispersion term, so can put a state that dispersion binds, as it does a large adsorbed molecule, far too high. The methods' agreement is therefore also counted without it."}], "members": [{"member": "at the two atoms of the upper terrace's last dimer (bare Si and bare Si)", "r²SCAN+rVV10": -0.22, "HSE06-D3(BJ)": -0.38, "rev-vdW-DF2": -0.22, "RPBE": 0.24, "ωB97M-V on a cluster": -0.24}, {"member": "at two neighbouring rebonded atoms at a step's foot (bare Si and bare Si)", "note": "Its own record lists a doubt. Its saddle is very loose, or another motion's.", "r²SCAN+rVV10": -0.38, "HSE06-D3(BJ)": -0.54, "rev-vdW-DF2": -0.6, "RPBE": 0.0}], "agreement": {"margin": 0.03, "all methods but RPBE and ωB97M-V on a cluster": {"on_each_member's_sign": {"agree": 2, "disagree": 0}, "on_each_pair's_order": {"agree": 1, "disagree": 0}}, "all methods": {"on_each_member's_sign": {"agree": 0, "disagree": 1, "too_close_to_tell": 1}, "on_each_pair's_order": {"agree": 1, "disagree": 0}}, "HSE06-D3(BJ) against r²SCAN+rVV10": {"on_each_member's_sign": {"agree": 2, "disagree": 0}, "on_each_pair's_order": {"agree": 1, "disagree": 0}, "mean_difference": -0.16, "mean_absolute_difference_as_percent_of_the_mean_size": 53.3, "mean_absolute_difference_in_changes_between_members_as_percent_of_their_mean_size": 0.0}, "rev-vdW-DF2 against r²SCAN+rVV10": {"on_each_member's_sign": {"agree": 2, "disagree": 0}, "on_each_pair's_order": {"agree": 1, "disagree": 0}, "mean_difference": -0.11, "mean_absolute_difference_as_percent_of_the_mean_size": 36.7, "mean_absolute_difference_in_changes_between_members_as_percent_of_their_mean_size": 137.5}, "RPBE against r²SCAN+rVV10": {"on_each_member's_sign": {"agree": 0, "disagree": 1, "too_close_to_tell": 1}, "on_each_pair's_order": {"agree": 1, "disagree": 0}, "mean_difference": 0.42, "mean_absolute_difference_as_percent_of_the_mean_size": 140.0, "mean_absolute_difference_in_changes_between_members_as_percent_of_their_mean_size": 50.0}}}, {"quantity": "the adsorption energy, in eV", "methods_and_checks": [{"for": ["at the two atoms of the upper terrace's last dimer (bare Si and bare Si)"], "about": "Plane-wave PAW DFT on slabs in the DFT code, with no zero-point terms. A learned potential proposed the structures, r²SCAN+rVV10 converged them, and any other method is a single point on those. This sort of step missed our check against measurements. Against 3 measured activation energies of hydrides' and HCl's sticking on Si(001) and Ge(001), with zero-point terms added and the lowest of our mechanisms for each, r²SCAN+rVV10 was off by 0.33 eV on average (98% of their mean size), and too low in each. On the same structures the error was 0.26 eV (77%) in HSE06-D3(BJ), 0.21 eV (62%) in rev-vdW-DF2, 0.19 eV (57%) in RPBE. An apparent activation energy of sticking is only a rough measure of the saddle's energy from the gas. RPBE has no dispersion term, so can put a state that dispersion binds, as it does a large adsorbed molecule, far too high. The methods' agreement is therefore also counted without it. A value “on a cluster” is a hybrid's on the slab, corrected to the named method on a cluster that is cut from it, and so isn't independent of that hybrid's."}, {"for": ["at two neighbouring rebonded atoms at a step's foot (bare Si and bare Si)"], "about": "Plane-wave PAW DFT on slabs in the DFT code, with no zero-point terms. A learned potential proposed the structures, r²SCAN+rVV10 converged them, and any other method is a single point on those. This sort of step missed our check against measurements. Against 3 measured activation energies of hydrides' and HCl's sticking on Si(001) and Ge(001), with zero-point terms added and the lowest of our mechanisms for each, r²SCAN+rVV10 was off by 0.33 eV on average (98% of their mean size), and too low in each. On the same structures the error was 0.26 eV (77%) in HSE06-D3(BJ), 0.21 eV (62%) in rev-vdW-DF2, 0.19 eV (57%) in RPBE. An apparent activation energy of sticking is only a rough measure of the saddle's energy from the gas. RPBE has no dispersion term, so can put a state that dispersion binds, as it does a large adsorbed molecule, far too high. The methods' agreement is therefore also counted without it."}], "members": [{"member": "at the two atoms of the upper terrace's last dimer (bare Si and bare Si)", "r²SCAN+rVV10": -0.38, "HSE06-D3(BJ)": -0.54, "rev-vdW-DF2": -0.39, "RPBE": 0.09, "ωB97M-V on a cluster": -0.49}, {"member": "at two neighbouring rebonded atoms at a step's foot (bare Si and bare Si)", "note": "Its own record lists a doubt.", "r²SCAN+rVV10": -0.42, "HSE06-D3(BJ)": -0.63, "rev-vdW-DF2": -0.64, "RPBE": 0.07}], "agreement": {"margin": 0.03, "all methods but RPBE and ωB97M-V on a cluster": {"on_each_member's_sign": {"agree": 2, "disagree": 0}, "on_each_pair's_order": {"agree": 1, "disagree": 0}}, "all methods": {"on_each_member's_sign": {"agree": 0, "disagree": 2}, "on_each_pair's_order": {"agree": 0, "disagree": 0, "too_close_to_tell": 1}}, "HSE06-D3(BJ) against r²SCAN+rVV10": {"on_each_member's_sign": {"agree": 2, "disagree": 0}, "on_each_pair's_order": {"agree": 1, "disagree": 0}, "mean_difference": -0.185, "mean_absolute_difference_as_percent_of_the_mean_size": 46.3, "mean_absolute_difference_in_changes_between_members_as_percent_of_their_mean_size": 125.0}, "rev-vdW-DF2 against r²SCAN+rVV10": {"on_each_member's_sign": {"agree": 2, "disagree": 0}, "on_each_pair's_order": {"agree": 1, "disagree": 0}, "mean_difference": -0.115, "mean_absolute_difference_as_percent_of_the_mean_size": 28.8, "mean_absolute_difference_in_changes_between_members_as_percent_of_their_mean_size": 525.0}, "RPBE against r²SCAN+rVV10": {"on_each_member's_sign": {"agree": 0, "disagree": 2}, "on_each_pair's_order": {"agree": 0, "disagree": 0, "too_close_to_tell": 1}, "mean_difference": 0.48, "mean_absolute_difference_as_percent_of_the_mean_size": 120.0, "mean_absolute_difference_in_changes_between_members_as_percent_of_their_mean_size": 50.0}}}, {"quantity": "the reaction energy, in eV", "methods_and_checks": [{"for": ["at the two atoms of the upper terrace's last dimer (bare Si and bare Si)"], "about": "Plane-wave PAW DFT on slabs in the DFT code, with no zero-point terms. A learned potential proposed the structures, r²SCAN+rVV10 converged them, and any other method is a single point on those. This sort of step missed our check against measurements. Against 3 measured activation energies of hydrides' and HCl's sticking on Si(001) and Ge(001), with zero-point terms added and the lowest of our mechanisms for each, r²SCAN+rVV10 was off by 0.33 eV on average (98% of their mean size), and too low in each. On the same structures the error was 0.26 eV (77%) in HSE06-D3(BJ), 0.21 eV (62%) in rev-vdW-DF2, 0.19 eV (57%) in RPBE. An apparent activation energy of sticking is only a rough measure of the saddle's energy from the gas. RPBE has no dispersion term, so can put a state that dispersion binds, as it does a large adsorbed molecule, far too high. The methods' agreement is therefore also counted without it. A value “on a cluster” is a hybrid's on the slab, corrected to the named method on a cluster that is cut from it, and so isn't independent of that hybrid's."}, {"for": ["at two neighbouring rebonded atoms at a step's foot (bare Si and bare Si)"], "about": "Plane-wave PAW DFT on slabs in the DFT code, with no zero-point terms. A learned potential proposed the structures, r²SCAN+rVV10 converged them, and any other method is a single point on those. This sort of step missed our check against measurements. Against 3 measured activation energies of hydrides' and HCl's sticking on Si(001) and Ge(001), with zero-point terms added and the lowest of our mechanisms for each, r²SCAN+rVV10 was off by 0.33 eV on average (98% of their mean size), and too low in each. On the same structures the error was 0.26 eV (77%) in HSE06-D3(BJ), 0.21 eV (62%) in rev-vdW-DF2, 0.19 eV (57%) in RPBE. An apparent activation energy of sticking is only a rough measure of the saddle's energy from the gas. RPBE has no dispersion term, so can put a state that dispersion binds, as it does a large adsorbed molecule, far too high. The methods' agreement is therefore also counted without it."}], "members": [{"member": "at the two atoms of the upper terrace's last dimer (bare Si and bare Si)", "r²SCAN+rVV10": -2.56, "HSE06-D3(BJ)": -2.72, "rev-vdW-DF2": -2.39, "RPBE": -1.85, "ωB97M-V on a cluster": -2.74}, {"member": "at two neighbouring rebonded atoms at a step's foot (bare Si and bare Si)", "note": "Its own record lists a doubt.", "r²SCAN+rVV10": -2.78, "HSE06-D3(BJ)": -2.99, "rev-vdW-DF2": -2.76, "RPBE": -2.07}], "agreement": {"margin": 0.03, "all methods but RPBE and ωB97M-V on a cluster": {"on_each_member's_sign": {"agree": 2, "disagree": 0}, "on_each_pair's_order": {"agree": 1, "disagree": 0}}, "all methods": {"on_each_member's_sign": {"agree": 2, "disagree": 0}, "on_each_pair's_order": {"agree": 1, "disagree": 0}}, "HSE06-D3(BJ) against r²SCAN+rVV10": {"on_each_member's_sign": {"agree": 2, "disagree": 0}, "on_each_pair's_order": {"agree": 1, "disagree": 0}, "mean_difference": -0.185, "mean_absolute_difference_as_percent_of_the_mean_size": 6.9, "mean_absolute_difference_in_changes_between_members_as_percent_of_their_mean_size": 22.7}, "rev-vdW-DF2 against r²SCAN+rVV10": {"on_each_member's_sign": {"agree": 2, "disagree": 0}, "on_each_pair's_order": {"agree": 1, "disagree": 0}, "mean_difference": 0.095, "mean_absolute_difference_as_percent_of_the_mean_size": 3.6, "mean_absolute_difference_in_changes_between_members_as_percent_of_their_mean_size": 68.2}, "RPBE against r²SCAN+rVV10": {"on_each_member's_sign": {"agree": 2, "disagree": 0}, "on_each_pair's_order": {"agree": 1, "disagree": 0}, "mean_difference": 0.71, "mean_absolute_difference_as_percent_of_the_mean_size": 26.6, "mean_absolute_difference_in_changes_between_members_as_percent_of_their_mean_size": 0.0}}}]}